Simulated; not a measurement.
{"formula": "Cs2LiBiBr6", "space_group": "Fm-3m", "property": "electric field gradients and quadrupole couplings", "method": {"name": "r²SCAN+rVV10", "program": "dft", "known_error": "In our tests on 74 crystals, 83 quadrupole couplings of various elements lay typically 10% from the measured ones, and within 25% four times in five, though small ones can be far off."}, "notes": ["The gradients are for atoms at rest. Vzz is the tensor's principal value of largest size. A coupling is the size of eQVzz/h, for the isotope's tabulated quadrupole moment Q (Stone, IAEA, INDC(NDS)-0833, 2021).", "Spin–orbit coupling is left out, which can move the gradients at and beside Bi. In our tests it moved some heavy elements' by next to nothing, and Bi's in Bi₂Se₃ by over half.", "The remaining notes are on the crystal's structure and ground state.", "Without spin–orbit coupling, the gap in r²SCAN+rVV10 of a compound of Pb, Bi or Po can be far wider than the real one, as it is in PbTe and Bi₂Te₃.", "With spin–orbit coupling a gap in r²SCAN+rVV10 is usually too narrow, so it needn't be nearer the real one than the gap without."], "structure": {"cell": {"a": 11.069}, "sites": [["Cs", "8c", 0.25, 0.25, 0.25], ["Li", "4a", 0, 0, 0], ["Bi", "4b", 0.5, 0.5, 0.5], ["Br", "24e", 0.2437, 0, 0]], "relaxed_in": "r²SCAN+rVV10", "starting_structure": "a calculated one from the Materials Project"}, "values": {"sites": {"Cs": {"Vzz_1e21_V_per_m2": 0.0}, "Li": {"Vzz_1e21_V_per_m2": 0.0}, "Bi": {"Vzz_1e21_V_per_m2": 0.0}, "Br": {"Vzz_1e21_V_per_m2": 22.8, "asymmetry": 0.0, "Vzz_axis": "along ⟨100⟩ (along its bonds to Bi and Li)", "isotope": "79Br", "quadrupole_coupling_size_MHz": 170, "highest_NQR_line_MHz": 85.2}}}, "ground_state": {"method": "r²SCAN+rVV10", "program": "dft", "energy_above_hull_meV_per_atom": 1, "magnetic_order": "none"}, "notes_on_the_results": {"notes": ["Among the atoms of Br, Vzz lies along 3 different directions.", "By Löwdin's projections, Br's p orbital along the axis of Vzz holds 1.69 electrons, and the two across it 1.88 each on average. These counts move charge from anions to cations, so they compare only between sites with like neighbours, and to about 0.03 electron. In our tests an imbalance of under 0.2 electron followed the gradient poorly."]}, "run_times": {"this_property": ["r²SCAN+rVV10 single point with electric field gradients (10 atoms, 5×5×5 k-mesh): 14 s on 4 vCPUs (Intel Xeon).", "r²SCAN+rVV10 single point (10 atoms, 5×5×5 k-mesh): 18 s on 4 vCPUs (Intel Xeon).", "Together these used 2.1 vCPU-minutes."]}}